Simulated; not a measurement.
{"formula": "ErWO4Cl", "space_group": "C2/m", "property": "lattice thermal conductivity", "of": {"temperature_K": 300}, "method": {"name": "harmonic phonons by finite displacements in r²SCAN", "program": "Our DFT code for the forces and phonopy 4.13 for the interpolation, with our own scripts for the force constants and sums", "known_error": "In our tests of r²SCAN, 11 of 136 crystals with a measured structure had an imaginary mode, and in 7 crystals whose lowest mode was at 20i to 73i cm⁻¹, VASP's lay within 9 cm⁻¹ of it."}, "notes": ["Wavevectors q are in the reciprocal axes of the conventional cell.", "Our tests of these vibrations against measurement had no crystal with a partly filled 4f shell in the core.", "The values leave out spin–orbit coupling.", "The remaining notes are on the crystal's structure and ground state.", "Er is calculated as trivalent, with its 4f electrons held in the core, so their moment and levels are left out. Its PAW file is pslibrary's, regenerated with an added f projector that was set by agreement with VASP.", "The gap in r²SCAN is usually too narrow, but the 4f levels that are left out, above all Pr's and Tb's, can really lie inside a wide gap, and make the real one narrower still.", "The ground state's values with spin–orbit coupling are our DFT code's without it, plus the changes that VASP finds in r²SCAN, since our DFT code can't add it with our PAW files that hold 4f electrons in the core."], "values": {"conductivity_W_per_m_K": null}, "structure": {"cell": {"a": 10.194, "b": 7.182, "c": 6.809, "beta": 107.72}, "sites": [["Er", "4i", 0.2231, 0, 0.1133], ["W", "4i", 0.3632, 0, 0.733], ["O", "4i", 0.2971, 0, 0.463], ["O", "4i", 0.4549, 0, 0.1928], ["O", "8j", 0.2015, 0.3079, 0.156], ["Cl", "4i", 0.0095, 0, 0.7653]], "relaxed_in": "r²SCAN", "starting_structure": "a calculated one from the Materials Project"}, "ground_state": {"method": "r²SCAN", "program": "our DFT code", "energy_above_hull_meV_per_atom": 0, "magnetic_order_without_4f_moments": "none"}, "notes_on_the_results": {"notes": ["No conductivity was calculated, since the Boltzmann equation needs every phonon to be real.", "There are imaginary modes at 1 of the 7 wavevectors that were calculated. The lowest calculated mode is 11i cm⁻¹ at q = (4/5, 0, −1/5). It has 45% of its kinetic energy on W, 26% on O and 25% on Er, and moves the atoms mostly along b. O moves furthest. So the crystal would probably distort at 0 K, unless zero-point motion prevents it. Heat can make such a structure stable, which harmonic phonons can't show."]}, "run_times": {"this_property": ["Our DFT code, r²SCAN single point, 28 runs (14 atoms): from 17 s (50 k-points) to 30 s (4×4×4 k-mesh) on 4 vCPUs (AMD EPYC), summing to 11 min.", "Our DFT code, r²SCAN single point, 94 runs: from 11 s (28 atoms, 32 k-points) to 37 s (70 atoms, 10 k-points) on 16 vCPUs (AMD EPYC), summing to 28 min.", "Our DFT code, r²SCAN DFPT permittivity and Born charges with their ground state (14 atoms, 48 k-points): 2.0 min on 16 vCPUs (AMD EPYC).", "phonopy, phonon spectrum and thermal properties from given force constants (14 atoms): 4 s on 4 vCPUs (AMD EPYC).", "phonopy, phonon density of states from given force constants (14 atoms): 2 s on 4 vCPUs (AMD EPYC).", "Together these used 8.6 vCPU-hours."]}}